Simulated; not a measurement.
{"formula": "CeCoIn5", "space_group": "P4/mmm", "property": "a calculation that gave no result", "of": "relaxed structure and ground state", "method": {"name": "MS2", "program": "VASP 6.6.1", "in_general": "The crystal is relaxed with density functional theory in VASP, a plane-wave PAW code, using MS2, a meta-GGA functional, with spin. DFT starts from a learned potential's guess (PET-MAD or PET-OMat) where that lies near the starting structure, and from the starting structure too where the guess goes far. A few collinear magnetic orders are tried wherever a moment survives, and the relaxation keeps the starting symmetry unless such an order lowers it. All this is at 0 K, for perfectly ordered crystals, without zero-point energy, spin–orbit coupling, a Hubbard U or long-range dispersion forces. VASP gives the energies, forces and stresses, and our own optimiser moves the atoms and the cell, with the stress corrected for the finite cutoff. In our tests, runs on one structure settled in states up to 0.17 eV per atom apart, and volumes were up to 8% too small."}, "notes": ["Its times may leave out other runs that it had begun."], "structure": {"relaxed_in": null, "starting_structure": "a measured one from the Crystallography Open Database", "before_relaxation": {"space_group": "P4/mmm", "cell": {"a": 4.601, "c": 7.54}, "sites": [["Ce", "1a", 0, 0, 0], ["Co", "1b", 0, 0, 0.5], ["In", "1c", 0.5, 0.5, 0], ["In", "4i", 0, 0.5, 0.3103]]}}, "notes_on_the_results": {"notes": ["The electrons settled in another state when the bands were calculated."]}, "run_times": {"this_calculation": ["VASP, MS2 single point, 7 runs (7 atoms, light settings): from 5.5 min (36 k-points, spin-polarised) to 2.7 h (200 k-points, spin-polarised) on 4 vCPUs, summing to 5.8 h.", "VASP, MS2 single point, 14 runs (spin-polarised): from 40 min (14 atoms, 75 k-points, light settings) to 5.1 h (28 atoms, 64 k-points, light settings) on 16 vCPUs, summing to 35 h.", "The learned potential PET-OMat, finite-difference Hessian to precondition DFT's relaxation, 6 runs: from 8 s to 11 s (both of those: 14 atoms) on 4 vCPUs (AMD EPYC), summing to 59 s.", "VASP, MS2 relaxation, 7 runs (spin-polarised): from 30 min (7 atoms, 294 k-points, 3 steps) to 4.9 h (14 atoms, 75 k-points, 4 steps) on 16 vCPUs, summing to 18 h.", "VASP, MS2 single point with band energies, 3 runs (7 atoms, 294 k-points, bands at 88 k-points, spin-polarised): 20 to 25 min each on 16 vCPUs (AMD EPYC), summing to 67 min.", "Together these used 902 vCPU-hours."]}}